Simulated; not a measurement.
{"formula": "CaYAl3O7", "space_group": "P2_1", "property": "relaxed structure and formation energy", "method": {"name": "r²SCAN", "program": "dft", "known_error": "On oxides and halides in our tests, it missed measured formation enthalpies by 0.07 eV per atom and volumes by 1% on average. Its competing phases and elements may have used any of our builds. Put on one zero, their energies agreed within 0.13 meV per atom in nine of ten, but about one magnetic run in fifty ended in another state."}, "notes": ["A learned potential took the relaxation's first steps, and DFT finished it. No distortion of lower symmetry was looked for, except any that an order of spins or orbitals brings, so the crystal may be unstable against one.", "The hull is built from a list of measured and predicted phases of these elements, in the same method. Most of those were relaxed by a learned potential and then loosely by DFT, which in a few left the potential's cell as it was.", "In our tests the cohesive energies of 22 transition metals missed by 0.4 eV per atom on average, and a compound carries its elements' errors in proportion.", "A label such as Al1 counts that element's sites, in the structure's order.", "The formation energy is relative to fcc Ca, hcp Y (ferromagnetic in r²SCAN, unlike the real metal; the moments lower that metal by about 40 meV per Y atom), fcc Al and O₂ molecules.", "The relaxed crystal is itself among the listed phases, one from the Materials Project.", "The gap in r²SCAN is typically 20 to 30% too narrow, by our tests."], "values": {"formation_energy_eV_per_atom": -3.432, "energy_above_hull_meV_per_atom": 30, "cohesive_energy_eV_per_atom": 6.5, "band_gap_eV": 4.96, "gap_is_direct": false, "least_direct_gap_eV": 5.14, "density_g_per_cm3": 3.59, "volume_Å3_per_atom": 12.41, "magnetic_order": "none", "dimensions_of_bonding": 3, "is_polar": true, "nearest_neighbours_Å": {"Al–O": 1.73, "Y–O": 2.28, "Ca–O": 2.36}, "neighbours": {"Ca": "8 O (6 at 2.36 to 2.64 and 2 at 2.99 to 3.11 Å) and 1 Al at 3.07 Å", "Y": "8 O at 2.28 to 2.74 Å [distorted YO₈ square antiprism]", "Al1, Al2 and Al3": "4 O at 1.73 to 1.77 Å [AlO₄ tetrahedron, angles 98 to 119°]", "O1": "1 Al at 1.73 Å, 2 Y at 2.36 and 2.54 Å and 1 Ca at 2.64 Å", "O2": "1 Al at 1.73 Å, 1 Y at 2.36 Å and 2 Ca at 2.47 and 2.49 Å", "O3": "2 Al at 1.76 and 1.77 Å (109° apart) and 2 Y at 2.41 and 2.74 Å", "O4 and O5": "2 Al at 1.74 to 1.76 Å (116 to 128° apart), 1 Ca at 2.40 to 2.46 Å and 1 Y at 2.38 to 2.66 Å", "O6": "2 Al at 1.75 Å (114° apart), 1 Y at 2.28 Å and 1 Ca at 3.11 Å", "O7": "2 Al at 1.74 Å (122° apart) and 2 Ca at 2.36 and 2.99 Å"}, "shortest_distances_of_other_pairs_Å": {"Al–Al": 2.88, "Y–Al": 3.09, "Ca–Y": 3.5}, "lowest_mixture_of_other_formulas": [{"formula": "Y3Al5O12", "space_group": "Ia-3d", "share_of_atoms": 0.556, "formation_energy_eV_per_atom": -3.578, "structure_is_from": "the Materials Project"}, {"formula": "Ca5Al6O14", "space_group": "Cmc2_1", "share_of_atoms": 0.347, "formation_energy_eV_per_atom": -3.314, "structure_is_from": "the Materials Project"}, {"formula": "CaAl2O4", "space_group": "P2_1/m", "share_of_atoms": 0.097, "formation_energy_eV_per_atom": -3.327, "structure_is_from": "the Materials Project"}], "energy_above_that_mixture_meV_per_atom": 30}, "structure": {"cell": {"a": 5.044, "b": 7.675, "c": 7.693, "beta": 90.68}, "sites": [["Ca", "2a", 0.0224, 0, 0.0817], ["Y", "2a", 0.0063, 0.6798, 0.4053], ["Al", "2a", 0.4621, 0.1967, 0.8902], ["Al", "2a", 0.4545, 0.4851, 0.6027], ["Al", "2a", 0.5007, 0.8398, 0.7414], ["O", "2a", 0.2028, 0.9839, 0.4044], ["O", "2a", 0.1964, 0.6991, 0.1276], ["O", "2a", 0.2769, 0.4216, 0.4126], ["O", "2a", 0.2976, 0.0064, 0.8197], ["O", "2a", 0.3068, 0.3491, 0.7543], ["O", "2a", 0.3019, 0.6874, 0.6325], ["O", "2a", 0.3246, 0.2351, 0.093]], "relaxed_in": "r²SCAN", "before_relaxation": {"source": "a calculated one from the Materials Project", "space_group": "P2_1", "cell": {"a": 5.106, "b": 7.744, "c": 7.786, "beta": 90.12}, "sites": [["Ca", "2a", 0.0148, 0, 0.0817], ["Y", "2a", 0.0198, 0.6786, 0.4047], ["Al", "2a", 0.4561, 0.1942, 0.8894], ["Al", "2a", 0.4584, 0.4822, 0.6009], ["Al", "2a", 0.4984, 0.8394, 0.7479], ["O", "2a", 0.1993, 0.9786, 0.4084], ["O", "2a", 0.2027, 0.6979, 0.1286], ["O", "2a", 0.2886, 0.4305, 0.4071], ["O", "2a", 0.2916, 0.0007, 0.8315], ["O", "2a", 0.3044, 0.34, 0.7452], ["O", "2a", 0.3051, 0.6827, 0.6415], ["O", "2a", 0.3146, 0.241, 0.0897]]}}, "notes_on_the_results": {"notes": ["Through its 8 O, Ca shares a face with 1 Y, edges with 2 Ca, 2 Y and 3 Al, and corners with 7 Al. Through its 8 O, Y shares a face with 1 Ca, edges with 2 Ca, 2 Y and 3 Al, and corners with 7 Al. Through its 4 O, Al1 shares edges with 2 Ca and 1 Y, and corners with 2 Ca, 1 Y and 3 Al (Al–O–Al 116 to 128°). Through its 4 O, Al2 shares edges with 1 Ca and 2 Y, and corners with 1 Ca, 2 Y and 3 Al (Al–O–Al 109 to 128°). Through its 4 O, Al3 shares corners with 4 Ca, 4 Y and 4 Al (Al–O–Al 109 to 122°).", "Learned potentials relaxed some other structures of this formula and put them higher, and DFT didn't calculate them, so one may still be lower. The nearest is in space group Cmm2, and is estimated to lie about 5 meV per atom higher.", "No moments survive from a start with parallel spins.", "The band gap is indirect, from the zone-boundary point k = (0.5, 0, 0) to Γ. The least direct gap lies at Γ. Here k is in the reciprocal axes of the conventional cell."]}, "run_times": {"relaxation_and_ground_state": ["The learned potential PET-MAD, first guess at the structure, which DFT may not use (24 atoms): 13 s on 4 vCPUs (Intel Xeon).", "r²SCAN single point, 2 runs (24 atoms): 42 s (128 k-points) and 47 s (45 k-points, spin-polarised) on 4 vCPUs (Intel Xeon).", "r²SCAN relaxation (24 atoms, 45 k-points, 5 steps): 18 s on 4 vCPUs (AMD EPYC 9R45).", "r²SCAN single point with band energies (24 atoms, 45 k-points, bands at 99 k-points): 35 s on 16 vCPUs (AMD EPYC).", "r²SCAN single point with band energies (24 atoms, 45 k-points, bands at 27 k-points): 17 s on 4 vCPUs (AMD EPYC 9R45).", "Together these used 18 vCPU-minutes."]}}